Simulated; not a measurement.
{"formula": "Y3Sc4", "space_group": "C2/m", "property": "magnetic ground state among collinear orders", "method": {"name": "r²SCAN", "program": "dft", "known_error": "On metals with no moment on V to Ni or in an f shell in our tests, it told rightly whether a magnet has a net moment or is an antiferromagnet in 4 of 7, gave moments to 7 of 18 that have no magnetic order, and made weak magnets' moments several times too large. Its competing phases and elements may have used any of our builds. Put on one zero, their energies agreed within 0.13 meV per atom in nine of ten, but about one magnetic run in fifty ended in another state."}, "notes": ["The moments are spins alone, and a site's is that within a sphere whose radius is about 0.4 of its atom's shortest bond.", "A label such as Y1 counts that element's sites, in the structure's order.", "r²SCAN can give a metal moments that are too large, or that the real one lacks, and can choose the wrong order."], "caution": "Some of these results are doubtful; see the notes after them.", "values": {"magnetic_order": "ferrimagnetic", "kind_of_order_is_decided_in_this_method": false, "net_moment_μB_per_formula_unit": 0.56, "magnetisation_T": 0.032, "site_moments_μB": {"Y1": -0.43, "Y2": 0.15, "Sc1": 0.51, "Sc2": -0.23}, "spin_polarisation_at_fermi_level_percent": -12, "list_of_orders": [{"order": "the ground state's order (spins opposed in all of the Sc1–Sc2 pairs at 3.26 Å, none of the Sc1–Sc1 pairs at 3.37 Å, none at 3.40 Å, none of the Sc2–Y1 pairs at 3.43 Å, none at 3.47 Å and none of the Sc2–Sc2 pairs at 5.83 Å)", "energy_meV_per_magnetic_atom": 0}, {"order": "spins opposed in none of the Sc1–Sc2 pairs at 3.26 Å, none of the Sc1–Sc1 pairs at 3.37 Å, all at 3.40 Å, all of the Sc2–Y1 pairs at 3.43 Å, none at 3.47 Å and none of the Sc2–Sc2 pairs at 5.83 Å (0.5 μB on Sc)", "energy_meV_per_magnetic_atom": 9.3}, {"order": "parallel spins (0.3 to 0.6 μB on only 3/4 of the Sc)", "energy_meV_per_magnetic_atom": 9.8}]}, "structure": {"cell": {"a": 10.766, "b": 4.965, "c": 7.604, "beta": 98.13}, "sites": [["Y", "2a", 0, 0, 0], ["Y", "4i", 0.4237, 0, 0.2856], ["Sc", "4i", 0.1465, 0, 0.4408], ["Sc", "4i", 0.2861, 0, 0.8504]], "relaxed_in": "r²SCAN", "starting_structure": "a calculated one from the Alexandria database"}, "ground_state": {"method": "r²SCAN", "program": "dft", "energy_above_hull_meV_per_atom": 104}, "notes_on_the_results": {"notes": ["By their coarse meshes of k-points, the list's energies can be several meV off.", "The polarisation is averaged over about 0.1 eV, and is negative since it favours the minority spin.", "The magnetic order is undecided, since the lowest states are too close to rank with confidence. One of them has opposed spins and no net moment, and the values are for another. Spins are parallel out to 3.40 Å, and opposed in all of the Sc1–Y1 pairs at 3.50 Å and in all at 4.74 Å. That leaves out the Sc atoms with smaller moments.", "This is the lowest state found from 29 collinear starts. The list's distances and energies, per magnetic atom, are from rougher runs with fewer k-points, on the structure relaxed from parallel spins. Some spins of a parallel start turned over by themselves, so there is no relaxed parallel state to compare with. The list leaves out further states, from +13.2 up. The atoms that count as magnetic here are 1/3 of the Y and half of the Sc."]}}